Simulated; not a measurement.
{"formula": "Y2MgPt4Ga3", "space_group": "P-4m2", "property": "plasma frequency and Fermi velocity", "method": {"name": "r²SCAN", "program": "The DFT code and BoltzTraP2 26.3.1", "known_error": "In our tests on 28 metals, its plasma frequencies missed the measured ones by 13% in the median and were mostly too high, most of all in the magnets Fe and FeSn, at 1.7 and 2.6 times the measured."}, "notes": ["BoltzTraP2 interpolated the bands from 288 irreducible k-points. The sums over the Fermi surface are at 300 K, without spin–orbit coupling. The plasma frequency is Drude's, unscreened. All electrons are taken to have one mean free path λ, which isn't calculated. Correlations that make electrons heavier are left out."], "values": {"plasma_frequency_eV": 4.39, "rms_fermi_velocity_1e5_m_per_s": 5.87, "resistivity_times_mean_free_path_1e-16_ohm_m2": 15.3, "lowest_plasma_frequency_eV": 3.8, "highest_plasma_frequency_eV": 4.66, "resistivity_times_mean_free_path_along_best_axis_1e-16_ohm_m2": 13.2, "resistivity_times_mean_free_path_along_worst_axis_1e-16_ohm_m2": 22.3}, "structure": {"cell": {"a": 4.055, "c": 11.278}, "sites": [["Y", "2g", 0, 0.5, 0.2565], ["Mg", "1a", 0, 0, 0], ["Pt", "1c", 0.5, 0.5, 0.5], ["Pt", "1d", 0, 0, 0.5], ["Pt", "2g", 0, 0.5, 0.8499], ["Ga", "1b", 0.5, 0.5, 0], ["Ga", "2g", 0, 0.5, 0.6312]], "relaxed_in": "r²SCAN", "starting_structure": "a calculated one from the Alexandria database"}, "ground_state": {"method": "r²SCAN", "program": "dft", "energy_above_hull_meV_per_atom": 47, "magnetic_order": "none"}, "notes_on_the_results": {"notes": ["The plasma frequency is 4.66 eV in the ab plane and 3.80 along c, with a root mean square of 4.39. On their own k-mesh, these sums have 0.40 states per eV and atom at the Fermi level.", "The resistivity times λ is 13.2 × 10⁻¹⁶ Ω m² in the ab plane and 22.3 along c, with a harmonic mean of 15.3."]}, "run_times": {"this_property": ["r²SCAN single point with band energies (10 atoms, 256 k-points, bands at 50 k-points): 26 s on 4 vCPUs (AMD EPYC).", "r²SCAN single point with band energies, 4 runs (10 atoms, 256 k-points): from 16 s (bands at 115 k-points) to 31 s (bands at 320 k-points) on 16 vCPUs (AMD EPYC), summing to 93 s.", "BoltzTraP2, band interpolation and Boltzmann transport, 3 runs (10 atoms, 10 bands): from 4 s (50 irreducible k-points) to 6 s (288 irreducible k-points) on 4 vCPUs (AMD EPYC), summing to 15 s.", "Together these used 28 vCPU-minutes."]}}